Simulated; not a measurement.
{"film": "amorphous In–Ga oxide (In:Ga = 2:1)", "defect": "one H in an oxygen vacancy", "method": "Plane-wave PAW DFT in VASP 6.6.1, with the potentials In_d, Ga_d_GW, Zn, O and H, at 450 eV, in a periodic amorphous cell of about 72 metal atoms, made self-consistent at the one k-point (¼, ¼, ¼). Each run begins with a rough one in PBEsol, which in a charged cell gives a BRMIX warning, as it starts from neutral atoms. Every run is a single point at a structure that r²SCAN relaxed in our DFT code, in a cell that a learned potential had quenched. A defect's structure is a minimum from a search about one site. It needn't be the lowest there, nor its charge the stable one. The cell has one defect for about 100 O, and a uniform background cancels any charge. Its O are matched to the perfect film's by the least movement, which also names any vacant site, and a distance from the defect is from the nearest of that site and its H. r²SCAN and LAK are meta-GGAs, and HSE06 is a screened hybrid. A shift is a core electron's binding energy, as XPS sees it, less its element's mean in the perfect cell. An initial-state shift has no hole, and is that of the depth of r²SCAN's 1s level, for the metals too. A shift with the hole comes from the cost in total energy of taking an electron from one atom's O 1s, In 3d, Ga 2p or Zn 2p shell and out of the cell, while the valence electrons relax, without spin, and the atoms and the other core electrons are held. That cost less the 1s level's depth is set against its mean over eight O, or two atoms of that metal, drawn at random from the perfect cell, and the difference is added to the initial-state shift. A defect's cell is aligned with the perfect one on the levels of the half of the atoms that lie furthest from the defect. The atoms described are any hydroxyl's O, the nearest metal to any H on metal and, where electrons are trapped, the nearby metal or pair of metals whose spheres gain most s electrons in r²SCAN. Beside an H, those must also match the metals that hold the electrons in our DFT code. If that leaves no O or no metal, the most changed one is added, which is that within 4 Å whose 1s level the defect moves most, up or down. In, Ga and Zn count as bonded to O within 2.65, 2.35 and 2.5 Å, and to H within 2.45, 2.2 and 2.25, and H to O within 1.3.", "film's_making": "The film is modelled by 8 cubic, periodic and stoichiometric cells of 180 atoms, with no surface and no hydrogen of their own. A learned potential cooled each from a melt, at 10 K/ps from 1,900 to 700 K, at no pressure. r²SCAN relaxed the cells to zero pressure, though a cube keeps a shear stress of about 1 GPa, and aged them: it put a vacancy (neutral, and +2) or a proton at each O, or a hydride beside each metal atom, relaxed, undid that and relaxed again, and kept any form that was over 0.04 eV lower with no O–O or metal–metal bond. A wider search can still find lower ones. A sputtered or ALD film isn't made so, and its structure may differ.", "known_errors": "An initial-state shift can have the wrong sign beside a defect: in our first 450 or so defects, r²SCAN's hole added 0.4 to 1.0 eV at a hydroxyl, and took 0.3 to 1.0 eV from a metal with trapped electrons, 0.2 ± 0.1 from a hydride's metal and 0.1 ± 0.2 from an O beside a vacancy. Beside a charged defect that was alone, with no free carriers, the shifts would be roughly 0.2 eV higher for each positive charge and lower for each negative one, which can be 100% of them, and that isn't added. The few drawn atoms leave the zero of the shifts with a hole unsure by about 0.04 eV, or 8% of a shift of 0.5 eV. In five defects' cells, a cutoff of 600 eV or four k-points moved r²SCAN's shifts by at most 0.01 eV, or 2% of their mean size. Between gases, such shifts were within about 5% of those of PySCF with all electrons, though each metal had only two or three gases. No larger cell was tried, and no second code has repeated a film.", "lab_check": "Against hydroxyls' measured O 1s shifts in eight crystalline hydroxides and oxyhydroxides, r²SCAN's were 14% (0.16 eV) off on average, mostly too small, which passes our bar of 25%. LAK's and HSE06's were 12% off. In amorphous InGaZnO₄, ZnGa₂O₄ and ZnAl₂O₄, seven separations of O 1s from a metal's line, less the same in that metal's own oxide, were 92% (0.23 eV) off in r²SCAN, which misses that bar, though the sources themselves scatter by 0.1 to 0.3 eV. The shifts of metal–metal bonds in GaSe and InSe had the right sign and were 33% too small, but are too few for a test. No shift at a vacancy or a hydride was checked.", "series": "XPS shifts: single H atoms in oxygen vacancies in amorphous In–Ga oxide (In:Ga = 2:1)", "cell": {"name": "cell 1, site 159", "atoms_with_no_defect": "In48 Ga24 O108", "side_Å": 13.25, "film's_density_g/cm³": 6.44}, "charge": "−1", "hydrogen_is": "H on metal", "metals_about_the_vacant_site_in_the_perfect_film": "In2Ga", "atoms_within_4_Å_of_the_defect_or_described_below,_by_their_numbers_in_this_cell,_xyz_in_Å": "the vacant site: 0.01 0.23 -0.02; H 179: 0.00 0.00 0.00; In 17: 1.29 0.09 1.24; In 23: -0.98 -1.72 -0.44; O 112: -0.03 2.81 0.94; O 84: -2.04 1.77 -1.05; O 103: -0.63 -2.16 1.72; O 133: 2.89 0.35 -0.29; Ga 50: -0.60 2.97 -0.83; O 139: 0.79 -2.82 -0.55; O 102: -2.90 -0.96 -0.03; O 154: 0.78 2.41 -2.02; O 175: -1.50 -1.13 -2.41; O 152: -2.34 1.06 1.86; Ga 70: 2.38 1.54 -1.67; Ga 49: -3.13 0.88 0.19; O 121: 0.46 -0.07 3.20; O 163: 2.50 -1.64 1.43; In 31: -1.57 -0.51 2.92; O 127: 2.37 1.65 2.14; In 1: 1.29 -3.38 1.43; In 27: -1.59 5.32 -1.53", "about_this_form": ["A wider search in r²SCAN has since found a lower form at this site and charge.", "In r²SCAN this form's highest filled level lies over the conduction edge or within 0.3 eV of it, so in a larger cell the band may take its electrons.", "Its H is bonded as at charge +1, and metals nearby trap the two further electrons. Except in Ga-rich films with no In, such forms nearly always lie over their site's form at +1 in HSE06, even with the Fermi level at the conduction edge."], "atoms": [{"line": "O 1s of atom 152", "is": "the most changed O within 4 Å", "neighbours_(and_how_many_O_each_metal_has)": "Ga at 1.86 Å (4 O), In at 2.04 Å (5 O), In at 2.13 Å (6 O)", "from_the_defect_Å": 3.12, "in_the_perfect_film": "Ga at 1.88 Å (5 O), In at 2.02 Å (5 O), In at 2.14 Å (6 O)", "moved_from_there_Å": 0.15, "initial-state_shift_in_r²SCAN_eV": -0.02, "of_which_the_change_from_the_perfect_film_eV": 0.34, "shift_with_the_hole_eV": {"r²SCAN": 0.05, "LAK": 0.04, "HSE06": 0.04}}, {"line": "In 3d of atom 17", "is": "the nearest metal to an H on metal", "neighbours": "O at 2.10, 2.12, 2.13 and 2.23 Å; H at 1.79 Å; nearest metal In at 3.27 Å", "from_the_defect_Å": 1.79, "in_the_perfect_film": "O at 2.02, 2.07, 2.09, 2.14 and 2.26 Å; nearest metal In at 3.21 Å", "moved_from_there_Å": 0.25, "initial-state_shift_in_r²SCAN_eV": 0.33, "of_which_the_change_from_the_perfect_film_eV": 0.46, "shift_with_the_hole_eV": {"r²SCAN": 0.17, "LAK": 0.14, "HSE06": 0.19}}, {"line": "In 3d of atom 27", "is": "a metal with a share of the trapped electrons", "neighbours": "O at 2.14, 2.18, 2.32, 2.33 and 2.36 Å; nearest metal Ga at 2.64 Å", "from_the_defect_Å": 5.54, "in_the_perfect_film": "O at 2.04, 2.07, 2.11, 2.16 and 2.24 Å; nearest metal Ga at 3.15 Å", "moved_from_there_Å": 0.16, "s_electrons_gained_in_r²SCAN": 0.1, "initial-state_shift_in_r²SCAN_eV": -0.13, "of_which_the_change_from_the_perfect_film_eV": -0.04, "shift_with_the_hole_eV": {"r²SCAN": -0.63, "LAK": -0.67, "HSE06": -0.71}}, {"line": "Ga 2p of atom 50", "is": "a metal with a share of the trapped electrons", "neighbours": "O at 1.86, 1.89 and 1.90 Å; nearest metal In at 2.64 Å", "from_the_defect_Å": 2.92, "in_the_perfect_film": "O at 1.83, 1.84, 1.85 and 1.85 Å; nearest metal Ga at 3.08 Å", "moved_from_there_Å": 1.09, "s_electrons_gained_in_r²SCAN": 0.09, "initial-state_shift_in_r²SCAN_eV": -0.12, "of_which_the_change_from_the_perfect_film_eV": 0.16, "shift_with_the_hole_eV": {"r²SCAN": -0.67, "LAK": -0.76, "HSE06": -0.72}}], "other_atoms_within_4_Å": {"columns": "the atom (and its neighbours), its distance from the defect in Å, its initial-state shift in r²SCAN, and the change in that from the perfect film, in eV", "rows": ["In 23 (5 O and 1 H, was 6 O) 2.02 -0.16 0.47", "O 112 (In2Ga) 2.75 -0.12 0.24", "O 84 (InGa2) 2.76 0.13 -0.13", "O 103 (In4) 2.84 -0.11 0.00", "O 133 (In3Ga) 2.89 0.32 0.04", "O 139 (In3) 2.98 -0.46 0.14", "O 102 (In2Ga) 3.05 -0.14 0.23", "O 154 (InGa2) 3.05 0.06 -0.07", "O 175 (In2Ga) 3.06 -0.33 0.02", "Ga 70 (4 O) 3.17 0.12 0.12", "Ga 49 (4 O, was 5 O) 3.22 -0.02 -0.01", "O 121 (In4) 3.23 -0.11 -0.04", "O 163 (In4) 3.32 0.03 -0.07", "In 31 (5 O) 3.35 -0.20 0.07", "O 127 (In4) 3.50 0.10 0.05", "In 1 (6 O) 3.89 -0.25 0.12"]}, "initial-state_shifts_in_r²SCAN_of_the_cell's_107_O": {"mean_change_from_the_perfect_film_of_the_12_within_4_Å_eV": 0.06, "greatest_eV": {"here": 1.04, "at_the_same_sites_in_the_perfect_film": 1.0}, "number_over_+0.8_eV": {"here": 3, "at_the_same_sites_in_the_perfect_film": 2}}, "rough_addition_to_the_shifts_beside_the_defect_if_it_were_alone,_with_no_background_or_free_carriers,_as_a_point_charge_in_the_film's_calculated_static_permittivity_eV": -0.17, "mean_seconds_for_one_hole_on_16_vCPUs,_with_the_last_two_starting_from_r²SCAN's_orbitals": {"the start in PBEsol": 262, "r²SCAN": 446, "LAK": 539, "HSE06": 2896}, "run_times": ["r²SCAN ground state, with core levels and field gradients, in VASP, 2 runs (180 atoms): 590 to 1,201 s each on 16 vCPUs (AMD EPYC, Intel Xeon).", "single points with a core hole in r²SCAN, then LAK, then HSE06, in VASP, 4 runs (180 atoms): 3,931 to 4,336 s each on 16 vCPUs (AMD EPYC, Intel Xeon).", "LAK ground state, with core levels and field gradients, in VASP (180 atoms): 1,313 s on 16 vCPUs (Intel Xeon).", "HSE06 ground state, with core levels and field gradients, in VASP (180 atoms): 3,392 s on 16 vCPUs (AMD EPYC)."]}